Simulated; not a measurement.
{"formula": "WMo2Te4Se2", "space_group": "P-6m2", "property": "electric field gradients and quadrupole couplings", "method": {"name": "r²SCAN+rVV10", "program": "dft", "known_error": "In our tests on 74 crystals, 83 quadrupole couplings of various elements lay typically 10% from the measured ones, and within 25% four times in five, though small ones can be far off."}, "notes": ["The gradients are for atoms at rest. Vzz is the tensor's principal value of largest size. A coupling is the size of eQVzz/h, for the isotope's tabulated quadrupole moment Q (Stone, IAEA, INDC(NDS)-0833, 2021). A site's number counts its element's sites in the structure's order.", "Spin–orbit coupling is left out, which can move the gradients at and beside W and Te. In our tests it moved some heavy elements' by next to nothing, and Bi's in Bi₂Se₃ by over half.", "We haven't compared a gradient at W with measurement, so the known error doesn't cover it.", "The remaining notes are on the crystal's structure and ground state.", "Without spin–orbit coupling, a narrow gap in r²SCAN+rVV10 of a compound of Sb, Te, Hg or Tl can be too wide as well as too narrow.", "With spin–orbit coupling a gap in r²SCAN+rVV10 is usually too narrow, so it needn't be nearer the real one than the gap without."], "values": {"sites": {"W": {"Vzz_1e21_V_per_m2": -21.0, "asymmetry": 0.0}, "Mo": {"Vzz_1e21_V_per_m2": -5.26, "asymmetry": 0.0, "Vzz_axis": "along c", "isotope": "95Mo", "quadrupole_coupling_size_MHz": 2.8, "highest_NQR_line_MHz": 0.839}, "Te1": {"Vzz_1e21_V_per_m2": -19.8, "asymmetry": 0.0}, "Te2": {"Vzz_1e21_V_per_m2": -20.3, "asymmetry": 0.0}, "Se": {"Vzz_1e21_V_per_m2": -10.6, "asymmetry": 0.0}}}, "structure": {"cell": {"a": 3.451, "c": 21.523}, "sites": [["W", "1a", 0, 0, 0], ["Mo", "2h", "1/3", "2/3", 0.3167], ["Te", "2g", 0, 0, 0.2317], ["Te", "2g", 0, 0, 0.4017], ["Se", "2h", "1/3", "2/3", 0.0751]], "relaxed_in": "r²SCAN+rVV10", "starting_structure": "a calculated one from the Alexandria database"}, "ground_state": {"method": "r²SCAN+rVV10", "program": "dft", "energy_above_hull_meV_per_atom": 42, "magnetic_order": "none"}, "notes_on_the_results": {"notes": ["By Löwdin's projections, Mo's d orbitals hold 5.49 electrons, and dxy + dx²−y² − (dxz + dyz)/2 − dz² is +0.03, with z along the axis of Vzz. These counts move charge from anions to cations, so they compare only between sites with like neighbours, and to about 0.03 electron. A positive imbalance makes Vzz more positive, but uneven p orbitals, which aren't counted, often outweigh it."]}, "run_times": {"this_property": ["r²SCAN+rVV10 single point with electric field gradients (9 atoms, 242 k-points): 18 s on 4 vCPUs (AMD EPYC).", "r²SCAN+rVV10 single point (9 atoms, 242 k-points): 32 s on 4 vCPUs (AMD EPYC).", "Together these used 3.3 vCPU-minutes."]}}